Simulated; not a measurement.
{"formula": "SmCo3Ga2", "space_group": "P6/mmm", "property": "relaxed structure and formation energy", "method": {"name": "r²SCAN", "program": "our DFT code", "known_error": "On magnetic metals in our tests, it missed measured formation enthalpies by 0.08 eV per atom and volumes by 2% on average. Its competing phases and elements may have used any of our builds. Put on one zero, their energies agreed within 0.13 meV per atom in nine of ten, but about one magnetic run in fifty ended in another state."}, "notes": ["A learned potential took the relaxation's first steps, and DFT finished it. No distortion of lower symmetry was looked for, except any that an order of spins or orbitals brings, so the crystal may be unstable against one.", "The hull is built from a list of measured and predicted phases of these elements, in the same method. Most of those were relaxed by a learned potential and then loosely by DFT, which in a few left the potential's cell as it was.", "The states at the Fermi level are averaged over about 0.1 eV.", "A label such as Sm1 counts that element's sites, in the structure's order.", "The relaxed crystal is itself among the listed phases, one from the Materials Project.", "Sm is calculated as trivalent, with its 4f electrons held in the core, so their moment and levels are left out. Its PAW file is pslibrary's, regenerated with an added f projector that was set by agreement with VASP.", "Holding 4f in the core leaves false steps in formation energy from one lanthanide to the next. The energy above the hull mostly cancels these steps. r²SCAN puts the magnetic metals Cr, Fe and Co too low in energy beside many of their compounds, so one that has been made can seem unstable, most of all where that element is among its competing phases. In our tests, the formation energies of CoSb, Co₂P, Zr₂Co, HfCo₂, FeGe, FeSi and Cr₃Si lay about 0.1 to 0.2 eV per atom above measured ones, but those of Pt's alloys with Cr or Fe (CrPt₃, FePt, FePt₃ and Fe₃Pt) lay about as far below. A frozen 4f shell overstates the lanthanides' contraction.", "r²SCAN can give a metal moments that are too large, or that the real one lacks, and can choose the wrong order."], "values": {"formation_energy_eV_per_atom": -0.292, "energy_above_hull_meV_per_atom": 113, "band_gap_eV": 0.0, "states_at_fermi_level_per_eV_per_atom": 0.6, "unenhanced_sommerfeld_coefficient_mJ_per_K2_per_mol_of_atoms": 1.42, "density_g_per_cm3": 8.56, "volume_Å3_per_atom": 15.09, "magnetic_order_without_4f_moments": "antiferromagnetic", "kind_of_order_is_decided_in_this_method": true, "net_moment_without_4f_moments_μB_per_formula_unit": 0.0, "dimensions_of_bonding": 3, "is_polar": false, "nearest_neighbours_Å": {"Co–Co": 2.43, "Co–Ga": 2.46, "Sm–Co": 2.82}, "neighbours": {"Sm1": "6 Co at 2.82 Å and 12 Ga at 3.37 Å", "Sm2": "12 Co (6 at 3.04 and 6 at 3.25 Å) and 6 Ga at 3.07 Å", "Co1": "4 Co at 2.43 Å, 4 Ga at 2.63 Å and 4 Sm at 3.25 Å", "Co2": "4 Co (2 at 2.43 and 2 at 2.82 Å), 4 Ga at 2.46 Å and 3 Sm (1 at 2.82 and 2 at 3.04 Å)", "Ga": "6 Co (4 at 2.46 and 2 at 2.63 Å), 2 Ga at 2.72 Å and 4 Sm (2 at 3.07 and 2 at 3.37 Å)"}, "lowest_mixture_of_other_formulas": [{"formula": "SmGa2", "space_group": "P6/mmm", "share_of_atoms": 0.5, "formation_energy_eV_per_atom": -0.811, "structure_is_from": "the Materials Project"}, {"formula": "Co", "share_of_atoms": 0.5}], "energy_above_that_mixture_meV_per_atom": 113}, "structure": {"cell": {"a": 8.85, "c": 4.004}, "sites": [["Sm", "1a", 0, 0, 0], ["Sm", "2d", "1/3", "2/3", 0.5], ["Co", "3f", 0.5, 0, 0], ["Co", "6l", 0.184, 0.368, 0], ["Ga", "6k", 0.307, 0, 0.5]], "relaxed_in": "r²SCAN", "before_relaxation": {"source": "a calculated one from the Materials Project", "space_group": "P6/mmm", "cell": {"a": 9.057, "c": 3.85}, "sites": [["Sm", "1a", 0, 0, 0], ["Sm", "2d", "1/3", "2/3", 0.5], ["Co", "3f", 0.5, 0, 0], ["Co", "6l", 0.1834, 0.3668, 0], ["Ga", "6k", 0.3145, 0, 0.5]]}}, "notes_on_the_results": {"notes": ["The formation energy is relative to rhombohedral Sm, ferromagnetic fcc Co (lower in r²SCAN than its usual form) and α-Ga.", "Another structure of this formula, one built by analogy with a form of CeCo₃Ga₂, in space group P-62m, lies 20 meV per atom below the crystal. That structure has a formation energy of −0.313 eV per atom and 15.3 Å³ per atom, and is listed with 18 atoms in its primitive cell. On its own mesh of k-points, that structure's gap is zero in r²SCAN."]}, "run_times": {"relaxation_and_ground_state": ["The learned potential PET-OMat, first guess at the structure, which DFT may not use (18 atoms): 13 s on 4 vCPUs (Intel Xeon).", "Our DFT code, r²SCAN single point, 2 runs (18 atoms): 12 s (250 k-points, light settings) and 30 s (54 k-points, spin-polarised) on 4 vCPUs (AMD EPYC).", "Our DFT code, r²SCAN single point, 46 runs (spin-polarised): from 13 s to 3.9 min (both of those: 18 atoms, 250 k-points, light settings) on 16 vCPUs, summing to 54 min.", "Our DFT code, r²SCAN relaxation, 6 runs (spin-polarised): from 58 s (18 atoms, 160 k-points, 9 steps) to 2.9 min (36 atoms, 5×5×5 k-mesh, 9 steps) on 16 vCPUs (AMD EPYC), summing to 9.6 min.", "Our DFT code, r²SCAN single point with band energies (36 atoms, 324 k-points, bands at 58 k-points, spin-polarised): 1.7 min on 16 vCPUs (AMD EPYC).", "Together these used 18 vCPU-hours."]}}